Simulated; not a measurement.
{"formula": "Pb5Zr4TiO15", "space_group": "P1", "property": "surface energy and band edges", "of": {"face": "(1 1 -3)", "terminations": ["1.5 Pb (out of 5 Pb), with 5 O at 1.55 Å beneath it as cut", "3.5 Pb (out of 5 Pb), with 5 O at 0.28 Å beneath it as cut"]}, "method": {"name": "r²SCAN on a slab", "program": "dft"}, "notes": ["The cut shares one plane's atoms unevenly between the two sides, and a face that ends in a whole plane can have very different values.", "The slab's two sides differ, so its energy and stress are their means, and any pair of numbers is in the order of the terminations.", "The slab is bare and stoichiometric. A learned potential (PET-OMat) chose its cut.", "The values leave out spin–orbit coupling.", "The remaining notes are on the crystal's structure and ground state.", "In a wide-gap oxide of Ti, V, Nb, Ta, Mo or W, the gap in r²SCAN is typically 0 to 15% below the measured edge of absorption, by our tests."], "caution": "Some of these results are doubtful; see the notes after them.", "values": {"mean_surface_energy_J_per_m2": null, "ionisation_energy_eV": null, "electron_affinity_eV": null}, "structure": {"cell": {"a": 5.825, "b": 5.89, "c": 24.029, "alpha": 83.4, "beta": 90.34, "gamma": 59.96}, "sites": [["Pb", "1a", 0, 0, 0], ["Pb", "1a", 0.0568, 0.8181, 0.2904], ["Pb", "1a", 0.1704, 0.603, 0.5921], ["Pb", "1a", 0.2829, 0.4014, 0.898], ["Pb", "1a", 0.3825, 0.2033, 0.1925], ["Pb", "1a", 0.4654, 0.0055, 0.4911], ["Pb", "1a", 0.5763, 0.8034, 0.795], ["Pb", "1a", 0.6695, 0.6128, 0.0954], ["Pb", "1a", 0.7619, 0.404, 0.3856], ["Pb", "1a", 0.8738, 0.2029, 0.6939], ["Zr", "1a", 0.0475, 0.8492, 0.1472], ["Zr", "1a", 0.146, 0.6434, 0.4446], ["Zr", "1a", 0.252, 0.4439, 0.7493], ["Zr", "1a", 0.4387, 0.0493, 0.3431], ["Zr", "1a", 0.5507, 0.8425, 0.6476], ["Zr", "1a", 0.6589, 0.6446, 0.9517], ["Zr", "1a", 0.8461, 0.2439, 0.5459], ["Zr", "1a", 0.9531, 0.0431, 0.8506], ["Ti", "1a", 0.3514, 0.2534, 0.0488], ["Ti", "1a", 0.7457, 0.4535, 0.2441], ["O", "1a", 0.0075, 0.3999, 0.0098], ["O", "1a", 0.0494, 0.4025, 0.5046], ["O", "1a", 0.0565, 0.9001, 0.5018], ["O", "1a", 0.0794, 0.7062, 0.805], ["O", "1a", 0.1003, 0.2053, 0.2906], ["O", "1a", 0.1144, 0.1938, 0.7932], ["O", "1a", 0.1838, 0.0029, 0.6066], ["O", "1a", 0.2332, 0.0059, 0.1021], ["O", "1a", 0.236, 0.4917, 0.1025], ["O", "1a", 0.2819, 0.2985, 0.4009], ["O", "1a", 0.3147, 0.7889, 0.3877], ["O", "1a", 0.3374, 0.7839, 0.8954], ["O", "1a", 0.4074, 0.5973, 0.2025], ["O", "1a", 0.4556, 0.6014, 0.708], ["O", "1a", 0.4641, 0.0968, 0.7056], ["O", "1a", 0.4781, 0.9216, 0.0047], ["O", "1a", 0.5013, 0.4023, 0.0004], ["O", "1a", 0.5312, 0.3875, 0.4886], ["O", "1a", 0.5855, 0.2047, 0.8101], ["O", "1a", 0.6295, 0.2122, 0.2991], ["O", "1a", 0.6346, 0.6964, 0.2961], ["O", "1a", 0.6763, 0.5018, 0.603], ["O", "1a", 0.712, 0.9907, 0.5895], ["O", "1a", 0.707, 1.0014, 0.0952], ["O", "1a", 0.7881, 0.8005, 0.3994], ["O", "1a", 0.8536, 0.7967, 0.9083], ["O", "1a", 0.8512, 0.2954, 0.9095], ["O", "1a", 0.8807, 0.1157, 0.2015], ["O", "1a", 0.9049, 0.5947, 0.1955], ["O", "1a", 0.9396, 0.5856, 0.6906]], "relaxed_in": "r²SCAN", "starting_structure": "a calculated one from the Materials Project", "slab": {"atoms": 250, "thickness_A": 20.8, "surface_cell": {"a": 5.85, "b": 29.08, "gamma": 89.6}}}, "ground_state": {"method": "r²SCAN", "program": "dft", "energy_above_hull_meV_per_atom": 35, "magnetic_order": "none"}, "notes_on_the_results": {"notes": ["As cut, the slab has an electric field inside, from a polar cut or from charge that passes between its sides, and it wasn't relaxed. Another termination of this face needn't have one. Such a field tilts a slab's levels, and makes its energy depend on its thickness. So its figures are unreliable, and none is given as a value.", "The cut breaks 12.9 Pb–O (2.41 to 2.75 Å), 4.7 Zr–O (2.18 to 2.28 Å) and 1.2 Ti–O (2.18 to 2.20 Å) bonds per nm², besides 6.5 Pb–O (2.80 to 3.01 Å) contacts, for the two new faces together."], "on_the_method": {"known_error": "None applies, since it gives no value."}}, "run_times": {"this_property": ["The learned potential PET-OMat, first guess at the structure, which DFT may not use (50 atoms): 18 s on 4 vCPUs (AMD EPYC).", "The learned potential PET-OMat, screening and relaxations of candidate slabs, 11 runs: from 11 s (at most 128 atoms) to 24 min (at most 200 atoms, 20 faces) on 16 vCPUs, summing to 54 min.", "r²SCAN single point, 24 runs: from 33 s (50 atoms, 24 k-points) to 17 min (100 atoms, 100 k-points, cell with vacuum) on 16 vCPUs, summing to 2.2 h.", "r²SCAN single point, 10 runs (cell with vacuum): from 13 min (250 atoms, 20 k-points) to 40 min (300 atoms, 18 k-points) on 32 vCPUs (Intel Xeon), summing to 4.3 h.", "r²SCAN single point with band energies (50 atoms, 16 k-points, bands at 1 k-point): 48 s on 16 vCPUs (Intel Xeon).", "HSE06 single point with band energies (50 atoms, 16 k-points, bands at 4 k-points): 2.1 min on 32 vCPUs (Intel Xeon).", "Together these used 187 vCPU-hours.", "These runs were for 11 cuts of its faces together."]}}